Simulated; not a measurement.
{"formula": "K2Ni(SO4)2·6H2O", "space_group": "P2_1/c", "property": "electric field gradients and quadrupole couplings", "method": {"name": "r²SCAN+U (U = 2.4 eV on Ni)", "program": "our DFT code", "known_error": "In our tests on 74 crystals, none a known magnet or with a U, 83 quadrupole couplings lay typically 10% from the measured ones, but small ones can be far off, and in four salts with nearly degenerate d orbitals Fe's Mössbauer splittings were mostly 1.6 to 3 times too large."}, "notes": ["The gradients are for atoms at rest. Vzz is the tensor's principal value of largest size. A coupling is the size of eQVzz/h, for the isotope's tabulated quadrupole moment Q (Stone, IAEA, INDC(NDS)-0833, 2021). A site's number counts its element's sites in the structure's order.", "The gradient at Ni is less sure than the known error says. In our repeats of gradients over 0.3 × 10²¹ V/m² that passed our other checks, our DFT code's and VASP's sizes differed by over a quarter at 17 of 48 sites of Ni and 12 of 44 of Ir, against 4% of all others.", "The gradients are those of the magnetic state, whose order, uneven filling of the orbitals or slight distortion can give a site a gradient or an asymmetry that the structure's symmetry forbids. Where it makes a site's atoms differ, the largest is given. An NQR line leaves out the hyperfine field of that order, which would split it.", "Our tests had no ²H. Where water or a CH₃, NH₃ or NH₄ group turns, a measured coupling is an average, and can be far smaller.", "The remaining notes are on the crystal's structure and ground state.", "In our tests on oxides of divalent Mn or Ni, the gap in r²SCAN with a U was mostly too narrow, by up to 1.8 eV.", "r²SCAN+U can choose the wrong magnetic order, or give one to a crystal that really has none."], "caution": "Some of these results are doubtful; see the notes after them.", "values": {"sites": {"K": {"Vzz_1e21_V_per_m2": 0.64, "asymmetry": 0.73, "Vzz_axis": "at 84° to its shortest bond (to O)", "isotope": "39K", "quadrupole_coupling_size_MHz": 0.931, "highest_NQR_line_MHz": 0.505}, "Ni": {"Vzz_1e21_V_per_m2": -3.38, "asymmetry": 0.24, "isotope": "61Ni", "quadrupole_coupling_size_MHz": 13.2, "highest_NQR_line_MHz": 6.69}, "H1": {"Vzz_1e21_V_per_m2": 3.32, "asymmetry": 0.1, "isotope": "2H", "quadrupole_coupling_size_MHz": 0.23, "highest_NQR_line_MHz": 0.178}, "H2": {"Vzz_1e21_V_per_m2": 3.04, "asymmetry": 0.11, "isotope": "2H", "quadrupole_coupling_size_MHz": 0.21, "highest_NQR_line_MHz": 0.163}, "H3": {"Vzz_1e21_V_per_m2": 3.45, "asymmetry": 0.11, "isotope": "2H", "quadrupole_coupling_size_MHz": 0.239, "highest_NQR_line_MHz": 0.185}, "H4": {"Vzz_1e21_V_per_m2": 3.34, "asymmetry": 0.11, "isotope": "2H", "quadrupole_coupling_size_MHz": 0.231, "highest_NQR_line_MHz": 0.179}, "H5": {"Vzz_1e21_V_per_m2": 3.2, "asymmetry": 0.13, "isotope": "2H", "quadrupole_coupling_size_MHz": 0.221, "highest_NQR_line_MHz": 0.173}, "H6": {"Vzz_1e21_V_per_m2": 3.36, "asymmetry": 0.13, "isotope": "2H", "quadrupole_coupling_size_MHz": 0.232, "highest_NQR_line_MHz": 0.182}, "S": {"Vzz_1e21_V_per_m2": -0.68, "asymmetry": 0.58, "isotope": "33S", "quadrupole_coupling_size_MHz": 1.14, "highest_NQR_line_MHz": 0.603}, "O1": {"Vzz_1e21_V_per_m2": -11.8, "asymmetry": 0.81, "isotope": "17O", "quadrupole_coupling_size_MHz": 7.3, "highest_NQR_line_MHz": 1.99}, "O2": {"Vzz_1e21_V_per_m2": 13.7, "asymmetry": 0.08, "isotope": "17O", "quadrupole_coupling_size_MHz": 8.46, "highest_NQR_line_MHz": 2.53}, "O3": {"Vzz_1e21_V_per_m2": -12.4, "asymmetry": 0.82, "isotope": "17O", "quadrupole_coupling_size_MHz": 7.7, "highest_NQR_line_MHz": 2.1}, "O4": {"Vzz_1e21_V_per_m2": 13.4, "asymmetry": 0.07, "isotope": "17O", "quadrupole_coupling_size_MHz": 8.29, "highest_NQR_line_MHz": 2.49}, "O5": {"Vzz_1e21_V_per_m2": -12.8, "asymmetry": 0.67, "isotope": "17O", "quadrupole_coupling_size_MHz": 7.95, "highest_NQR_line_MHz": 2.22}, "O6": {"Vzz_1e21_V_per_m2": 13.5, "asymmetry": 0.09, "isotope": "17O", "quadrupole_coupling_size_MHz": 8.35, "highest_NQR_line_MHz": 2.5}, "O7": {"Vzz_1e21_V_per_m2": 13.4, "asymmetry": 0.08, "isotope": "17O", "quadrupole_coupling_size_MHz": 8.27, "highest_NQR_line_MHz": 2.48}}}, "structure": {"cell": {"a": 6.132, "b": 12.101, "c": 8.921, "beta": 104.71}, "sites": [["K", "4e", 0.3449, 0.1569, 0.6357], ["Ni", "2a", 0, 0, 0], ["H", "4e", 0.0014, 0.6894, 0.6398], ["H", "4e", 0.0727, 0.5992, 0.7691], ["H", "4e", 0.0885, 0.123, 0.2518], ["H", "4e", 0.3181, 0.0862, 0.2174], ["H", "4e", 0.3292, 0.6448, 0.5278], ["H", "4e", 0.3408, 0.5571, 0.4012], ["S", "4e", 0.2768, 0.633, 0.0874], ["O", "4e", 0.035, 0.1145, 0.8317], ["O", "4e", 0.0537, 0.6712, 0.1047], ["O", "4e", 0.1644, 0.1118, 0.1687], ["O", "4e", 0.2496, 0.5713, 0.9411], ["O", "4e", 0.3016, 0.5664, 0.5005], ["O", "4e", 0.3846, 0.5593, 0.2185], ["O", "4e", 0.4266, 0.7298, 0.0894]], "relaxed_in": "r²SCAN+U (U = 2.4 eV on Ni)", "starting_structure": "a calculated one from the Materials Project"}, "ground_state": {"method": "r²SCAN+U", "program": "our DFT code", "energy_above_hull_meV_per_atom": 0, "magnetic_order": "ferromagnetic", "kind_of_order_is_decided_in_this_method": false}, "notes_on_the_results": {"notes": ["Where the asymmetry is near 1, Vzz's sign and axis say little.", "The remaining notes are on the crystal's structure and ground state.", "The magnetic order is undecided, since the lowest states are too close to rank with confidence."]}, "run_times": {"this_property": ["Our DFT code, r²SCAN+U single point with electric field gradients (62 atoms, 72 k-points, spin-polarised): 93 s on 16 vCPUs (AMD EPYC)."]}}